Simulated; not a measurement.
{"formula": "Y3Au3Ga8", "space_group": "C2/m", "property": "Mössbauer parameters", "of": {"nucleus": "197Au"}, "method": {"name": "r²SCAN", "program": "dft", "known_error": "Those of linear gold(I) were 11 to 38% too small, and those of square-planar gold(III) up to 1.9 mm/s off, most of all where the measured one is near zero."}, "notes": ["Spin–orbit coupling is left out, which can move the gradients at and beside Au. In our tests it moved some heavy elements' by next to nothing, and Bi's in Bi₂Se₃ by over half.", "The line was fitted to shifts from −1.47 to +2.45 mm/s, so one outside that range may be further off."], "caution": "Some of these results are doubtful; see the notes after them.", "values": {"sites": {"Au1": {"isomer_shift_mm_per_s": null, "quadrupole_splitting_mm_per_s": -1.52, "Vzz_1e21_V_per_m2": -13.9, "asymmetry": 0.46, "Vzz_axis": "at 19° to its shortest bond (to Ga)"}, "Au2": {"isomer_shift_mm_per_s": null, "quadrupole_splitting_mm_per_s": 0.73, "Vzz_1e21_V_per_m2": 6.68, "asymmetry": 0.45, "Vzz_axis": "towards a neighbouring Ga"}}}, "structure": {"cell": {"a": 15.774, "b": 4.311, "c": 9.812, "beta": 127.21}, "sites": [["Y", "2a", 0, 0, 0], ["Y", "4i", 0.3072, 0, 0.317], ["Au", "2c", 0, 0, 0.5], ["Au", "4i", 0.3491, 0, 0.711], ["Ga", "4i", 0.145, 0, 0.4276], ["Ga", "4i", 0.1487, 0, 0.8745], ["Ga", "4i", 0.3394, 0, 0.9596], ["Ga", "4i", 0.4905, 0, 0.2956]], "relaxed_in": "r²SCAN", "starting_structure": "a calculated one from the Alexandria database"}, "ground_state": {"method": "r²SCAN", "program": "dft", "energy_above_hull_meV_per_atom": 33, "magnetic_order": "none"}, "notes_on_the_results": {"notes": ["The parameters are for atoms at rest. Velocities are for the γ ray of 77.3 keV. The splitting has the sign of eQVzz, for the ground level's tabulated quadrupole moment Q of +547 mb (Stone, IAEA, INDC(NDS)-0833, 2021). A site's number counts its element's sites in the structure's order.", "At Au1 the isomer shift comes out as +2.48 mm/s.", "At Au2 the isomer shift comes out as +4.03 mm/s.", "At Au2, a coarser mesh of k-points changes the quadrupole splitting by 0.04 mm/s.", "By Löwdin's projections in the DFT code, Au1's d orbitals hold 9.57 electrons, and dxy + dx²−y² − (dxz + dyz)/2 − dz² is +0.01, with z along the axis of Vzz; Au2's d orbitals hold 9.51 electrons, and dxy + dx²−y² − (dxz + dyz)/2 − dz² is −0.04, with z along the axis of Vzz. These counts move charge from anions to cations, so they compare only between sites with like neighbours, and to about 0.03 electron. A positive imbalance makes Vzz more positive, but uneven p orbitals, which aren't counted, often outweigh it.", "The isomer shift is against a source in Pt, from the density at the nucleus by a straight line that is fitted to the measured shifts of 12 sites. It misses those by nearly a fifth of their range, so the shift isn't given as a value."]}, "run_times": {"this_property": ["r²SCAN single point with electric field gradients (14 atoms, 675 k-points): 48 s on 16 vCPUs (Intel Xeon).", "r²SCAN single point with electric field gradients on a coarser k-mesh as a check (14 atoms, 375 k-points): 4.9 min on 4 vCPUs (Intel Xeon).", "r²SCAN single point (14 atoms, 375 k-points): 23 s on 16 vCPUs (AMD EPYC).", "Together these used 39 vCPU-minutes."]}}